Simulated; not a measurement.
{"formula": "LaInO3", "space_group": "Pnma", "property": "relaxed structure and ground state", "method": {"name": "RPBE", "program": "dft", "in_general": "The crystal is relaxed with density functional theory in a plane-wave PAW code, using RPBE, a GGA functional, with spin. DFT starts from a learned potential's guess (PET-MAD or PET-OMat) where that lies near the starting structure, and from the starting structure too where the guess goes far. A few collinear magnetic orders are tried wherever a moment survives, and the relaxation keeps the starting symmetry unless such an order lowers it. All this is at 0 K, for perfectly ordered crystals, without zero-point energy, spin–orbit coupling, a Hubbard U or long-range dispersion forces."}, "structure": {"cell": {"a": 6.05, "b": 8.45, "c": 5.815}, "sites": [["La", "4c", 0.0542, 0.25, 0.4827], ["In", "4a", 0, 0, 0], ["O", "4c", 0.4487, 0.25, 0.6205], ["O", "8d", 0.1971, 0.5643, 0.6956]], "relaxed_in": "RPBE", "starting_structure": "a measured one from the Crystallography Open Database", "before_relaxation": {"space_group": "Pnma", "cell": {"a": 5.94, "b": 8.216, "c": 5.723}, "sites": [["La", "4c", 0.0551, 0.25, 0.4831], ["In", "4a", 0, 0, 0], ["O", "4c", 0.471, 0.25, 0.615], ["O", "8d", 0.209, 0.5623, 0.692]]}}, "values": {"volume_Å3_per_atom": 14.86, "density_g_per_cm3": 6.74, "formation_energy_eV_per_atom": -2.32, "band_gap_eV": 2.64, "least_direct_gap_eV": 2.64, "magnetic_order": "none"}, "measured": ["Measured at 295 K: a = 5.940 Å, b = 8.216 Å and c = 5.723 Å (Park et al., Acta Crystallographica C, 2003; COD 2013696). The relaxed volume is 6.4% larger. In the measured cell, the relaxed fractional coordinates put every atom within 0.14 Å of its measured place."], "notes_on_the_results": {"notes": ["Relaxed LaInO₃: space group Pnma, 20 atoms in the primitive cell, 14.86 Å³ per atom, 6.74 g/cm³", "Neighbours: La has 8 O at 2.39 to 3.05 Å [1 more O at 3.57 Å]. In has 6 O (2 at 2.20, 2 at 2.22 and 2 at 2.25 Å) [InO₆ octahedron, angles 87 to 93°]. O1 has 2 In at 2.25 Å and 2 La at 2.39 and 2.52 Å. O2 has 2 In at 2.20 and 2.22 Å and 3 La (1 at 2.42, 1 at 2.74 and 1 at 3.05 Å). The shortest La–In distance is 3.43 Å.", "Formation energy: −2.320 eV per atom, from double hcp La (space group P6_3/mmc), tetragonal In (space group I4/mmm) and O₂ molecules.", "Magnetism: no moments survive from a start with parallel spins.", "Band gap (RPBE): 2.64 eV, direct, at Γ."]}, "run_times": {"this_calculation": ["RPBE single point, 2 runs (20 atoms): 12 s (36 k-points, spin-polarised) and 14 s (144 k-points) on 4 vCPUs (AMD EPYC).", "RPBE relaxation (20 atoms, 36 k-points, 7 steps): 14 s on 4 vCPUs (AMD EPYC).", "RPBE single point with band energies (20 atoms, 36 k-points, bands at 72 k-points): 7 s on 16 vCPUs (AMD EPYC).", "RPBE single point with band energies (20 atoms, 36 k-points, bands at 18 k-points): 11 s on 4 vCPUs (AMD EPYC).", "Together these used 5.3 vCPU-minutes."]}}